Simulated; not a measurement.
{"formula": "LaVO4", "space_group": "P4/nbm", "property": "refractive index and optical absorption", "method": {"name": "r²SCAN by independent particles, moved to HSE06's gap, without excitons, local fields, phonons or spin–orbit coupling", "program": "dft", "known_error": "In our tests on 54 crystals with direct gaps over 1.2 eV, it missed the refractive index measured below the gap by 3% on average, while Abbe numbers were about a quarter too high, and absorption near the edge was often only half the measured."}, "notes": ["r²SCAN misplaces the f levels of La, so the transitions from or to them are unreliable.", "The onsets share the error of HSE06's gap. In our tests on 35 oxides of early transition metals to which it gave over 4 eV, HSE06's gap was always wider than the measured one, mostly an edge of absorption, by 1.0 eV on average.", "The remaining notes are on the crystal's structure and ground state.", "In our tests on thirteen oxides of pentavalent V, the gap in r²SCAN was from 13% narrower than the measured one to 30% wider, and more often wider."], "caution": "The crystal's structure or ground state is in some doubt; see the notes after the results.", "structure": {"origin_choice": 2, "cell": {"a": 5.789, "c": 4.788}, "sites": [["La", "2a", 0.25, 0.25, 0], ["V", "2d", 0.75, 0.25, 0.5], ["O", "8m", 0.0877, 0.9123, 0.2705]], "relaxed_in": "r²SCAN", "starting_structure": "a guess, made by putting other elements into a known structure and scaling its cell"}, "values": {"refractive_index_at_long_wavelengths": 2.15, "electronic_permittivity": 4.61, "refractive_index_at_589_nm": 2.21, "refractive_index_at_589_nm_by_polarisation": {"across c": 2.17, "along c": 2.29}, "birefringence_at_long_wavelengths": 0.104, "birefringence_at_589_nm": 0.117, "abbe_number": 24, "onset_of_direct_absorption_at_1_per_μm_eV": 4.37, "onset_above_band_gap_eV": 0.32, "onset_of_direct_absorption_at_10_per_μm_eV": 4.78, "direct_absorption_at_589_nm_per_μm": 0, "efficiency_of_an_ideal_solar_cell_0.5_μm_thick_by_direct_absorption_percent": 0.0}, "ground_state": {"method": "r²SCAN", "program": "dft", "energy_above_hull_meV_per_atom": 69, "magnetic_order": "none"}, "notes_on_the_results": {"notes": ["Every transition is moved up by 1.12 eV, which makes the least direct gap 4.09 eV, as in HSE06. The band gap in HSE06 is 4.05 eV, and without phonons nothing is absorbed between the two.", "The transition across r²SCAN's least direct gap, at Γ, is forbidden or nearly so: its Kane energy 2|p|²/m is under 0.01 eV. The first transition at that point whose mean Kane energy is 1 eV or more lies 1.09 eV higher.", "Some polarisation reaches 1 per μm at 4.35 eV, and at 4.46 eV all of them do, a spread of 0.11 eV. By axis, it is first reached at 4.46 eV across c and 4.36 eV along c.", "Up to 11 eV, the mean ε₂, smoothed, has peaks of 6.1 at 5.5 eV, 4.5 at 6.7 eV and 7.0 at 8.3 eV.", "The remaining notes are on the crystal's structure and ground state.", "The crystal's relaxation began in space group P2/c with 12 atoms in the primitive cell, and ended within 0.03 Å of the higher symmetry of space group P4/nbm.", "The crystal lies 69 meV per atom above another structure of this formula, one from the Materials Project in space group I4_1/amd.", "Another structure of this formula, a measured one (COD 2300278) in space group P2_1/c, lies 59 meV per atom below the crystal."]}, "run_times": {"this_property": ["HSE06 single point with band energies (12 atoms, 54 k-points, bands at 8 k-points): 19 s on 16 vCPUs (AMD EPYC).", "r²SCAN single point with independent-particle optics, 2 runs (12 atoms, 96 k-points): 17 s (1 k-point for the optics, 54 empty bands) and 8.5 min (70 empty bands) on 4 vCPUs (AMD EPYC).", "Together these used 40 vCPU-minutes."]}}